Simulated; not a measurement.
{"property": "capture of carriers at a defect's level", "host": "Hf₀.₅Zr₀.₅O₂ in hafnia's polar orthorhombic form, with Hf and Zr in alternate (001) planes", "formula": "HfZrO4", "space_group": "Pc", "defect": "Ga on a site of Hf next to Si on a site of Hf", "symbol": "Ga_Hf–Si_Hf", "level": "(0/-1)", "method": "Every value is calculated by DFT, and not measured, in our plane-wave PAW DFT code. Each is under its method's name: the screened hybrid HSE06; DD-r²SCAN, which is r²SCAN with a share of 1/ε∞ = 0.205 of unscreened exact exchange; the middle-range hybrid HISS; or plain r²SCAN, whose gap is too narrow. The cell has 144 sites, on r²SCAN's lattice, with one mean-value k-point and smooth cutoffs centred on 510 eV (HSE06 and HISS) and 540 eV (DD-r²SCAN and r²SCAN). Each charge's start came from a search of many sites, shapes and spins in r²SCAN and HSE06, on an earlier build. HSE06 relaxed those starts. To find two states that a downhill path joins, one charge's structure is then given the other charge and relaxed. Each method relaxed both states at those spins, and followed each along the line through the minima, with closed shells kept unpolarised. Lower electronic states were searched for at both minima's structures, and not at the other points. The points take a looser SCF tolerance than the default, which moved a test's energy by under 0.2 meV. Where the carrier leaves its orbital on the defect, the difference of the two curves is extended as a straight line. Levels have Kumagai and Oba's correction (Phys. Rev. B 89, 195205), and count from that method's own band edges. The ions beyond the cell are added, as a second vibration that a point charge displaces, to the relaxation energies, Huang–Rhys factors, light, barriers and cross-sections. Cross-sections follow Alkauskas, Yan and Van de Walle (Phys. Rev. B 90, 075202), on each method's anharmonic curves. All take HSE06's electron–phonon coupling with the bands within 26 meV of the edge, uncorrected for the cell's charge, and a point charge's Sommerfeld factor at HSE06's harmonic mean mass. That analysis is by our own code. There is no spin–orbit coupling, dispersion term, vibrational entropy or narrowing of the gap by vibrations.", "lab_check": {"result": "This kind missed most of the marks that were set before it was compared with measurements. Only its levels passed. The figures are HSE06's, mostly for Si, Ge and GaN, and no gate oxide or silicon nitride was checked.", "levels": "Passed in HSE06 and DD-r²SCAN, and missed in the other two. 55 of 57 were found, and missed by 0.13 eV on average (10% of the gap), and by up to 0.67. DD-r²SCAN's missed by 0.13, HISS's by 0.18 and r²SCAN's by 0.28. Differences within a host missed by 0.14 eV, which is 90% of their mean size, though those over 0.2 eV had the right sign in 93% of pairs. The only three in oxides (Ga₂O₃ and ZnO) were all about 0.4 eV too shallow (34 to 71% of their depth). HSE06's gaps of GaN and AlN are 8% too narrow, and the other hybrids' 5 to 16% too wide. Oxides' gaps may be further off.", "relaxation_energies": "Missed. 20 were too large by 0.17 eV on average (53% of the measured mean), as an offset and not a factor, and the other hybrids' were larger still. In GaN about 0.07 eV of that comes from how the measured ones are defined. Changes within a host were good to 28%, and those over 0.1 eV had the right sign in 96% of pairs. Ten phonon energies were 37% too low, largely as they leave out the ions beyond the cell.", "light": "Missed. All 16 energies were too low, by 0.45 eV on average (17%; DD-r²SCAN's missed by 12% and HISS's by 11%) and by up to 1.3 in ZnO, though changes over 0.2 eV within a host all had the right sign. Ten widths in GaN were within 11% on average, but their order was unreliable.", "cross_sections": "Missed badly. 30 of 44 got a value. The 16 that release under three times their relaxation energy were off by a median factor of 10, and by up to 10⁵. The other 14 were off by a median factor of about 6,000, and by up to 10¹⁰ or more, nearly all too low, as were all 7 at attractive centres.", "barriers": "Missed. The cross-sections' own had a value for only 11, which missed by 0.02 eV on average, or as much as their size. Of the 16 classical barriers on the curves, 8 were under 0.1 eV, and the rest were 0.12 to 2.3 eV. So a high barrier or a small cross-section here doesn't show that the real capture is slow."}, "known_error": "A random sample, of 69 levels of 25 defects, was repeated in HSE06 in a cell about twice as large, at one k-point. In gaps over 2 eV the levels moved by 0.3% of the gap on average, the relaxation energies by 1.5% of their mean and the barriers by 5% of theirs. In narrower gaps those were 1.3%, 7% and 27%, the last mostly in a few cases. Cross-sections typically moved under twofold, but at worst by over 10⁵ (in Ge). By the later, fuller set of those repeats, about one in nine distances between the minima, and one in seven Huang–Rhys factors, moved by 10% or more. Searching 26 crossings in all coordinates changed their barriers by about 20% of their mean, and lowered 5 by over 0.1 eV. In a small cell, VASP's HSE06 repeated 172 sums of the two relaxation energies to 0.3% of their mean in the wider gaps, and to 0.5% in the narrower. In one more it ended in another electronic state, and was 55% higher. A barrier that rests on an extended curve is rough. Searching 61 defects again, with three times the random moves, found a lower state at 7 of their 183 stable charges (4%).", "definitions": "Q is the mass-weighted distance along the straight line from the higher charge's minimum (x = 0) to the lower's (x = 1). A charge's relaxation energy is its energy at the other's structure above its own minimum. Its phonon energy is from the cell's curvature along Q about that minimum, and its Huang–Rhys factor counts the phonons in its relaxation. A barrier on the curves is the least classical energy at which the two states meet, with the carrier at its band's edge. Tunnelling or a crossing off the line can make a real activation energy far lower, and a repulsive centre's field adds to it. Marcus's is (released − λ)²/4λ, for the mean relaxation energy λ, where the two are within twofold. A capture is inverted if it releases more than the final charge's relaxation energy. Light's energies are vertical ones, between the level and that band's edge. They're given where they lie in the gap and both charges keep the carrier on the defect, and don't show that it glows. A width is at half height, for a Gaussian. It takes one vibration along the line for all those in the cell, and so is narrower than they would give wherever soft and stiff ones both take part. A cross-section is for direct capture by many phonons alone, into one final structure, and is the coefficient over √(3kT/m), with the density-of-states mass. It leaves out capture through excited or hydrogen-like states, other vibrations, Auger capture and light, so a real one can be far larger. The carrier is taken to be in its band, though many oxides trap holes by themselves. A host's atom between the sites, with an empty site beside it, has sometimes just swung aside by about 1 Å, with its bonds whole. A small v is a vacancy.", "notes_with_values_in_HSE06_unless_they_name_another_method": ["In this host HSE06 traps a hole with no defect, about 0.35 eV from its band's edge. So a defect binds one only by as much as its level is deeper than that.", "Some of these results are doubtful; see the notes after them."], "band_gap_eV": {"HSE06": 5.62, "DD-r²SCAN": 6.33, "HISS": 6.49, "r²SCAN": 4.47}, "level_above_valence_band_eV": {"HSE06": 0.82, "DD-r²SCAN": 1.23, "HISS": 1.36, "r²SCAN": 0.14}, "distance_between_the_minima_u½Å": {"HSE06": 2.96, "DD-r²SCAN": 2.99, "HISS": 3.05, "r²SCAN": 2.65}, "longest_move_of_an_atom_Å": {"HSE06": 0.18, "DD-r²SCAN": 0.18, "HISS": 0.18, "r²SCAN": 0.16}, "part_of_each_relaxation_energy_from_ions_beyond_the_cell_eV": 0.29, "states": [{"charge": 0, "net_spin_μB": 1, "structure_in_HSE06": "One Ga lies on a 7-fold site of Hf, with 6 O at 1.92 to 2.07 Å. One Si lies 0.87 Å from a 7-fold site of Hf, with 4 O at 1.63 to 1.68 Å. Those two atoms are 3.15 Å apart.", "relaxation_is_a_rough_one_from_an_extended_curve_in": "HSE06 and r²SCAN", "relaxation_energy_eV": {"HSE06": 1.17, "DD-r²SCAN": 1.23, "HISS": 1.39, "r²SCAN": 0.83}, "phonon_energy_meV": {"HSE06": 30, "DD-r²SCAN": 30, "HISS": 31, "r²SCAN": 27}, "Huang_Rhys_factor": {"HSE06": 33.0, "DD-r²SCAN": 34.0, "HISS": 39.0, "r²SCAN": 23.0}}, {"charge": -1, "net_spin_μB": 0, "structure_in_HSE06": "One Ga lies on a 7-fold site of Hf, with 6 O at 1.93 to 2.07 Å. One Si lies 0.83 Å from a 7-fold site of Hf, with 4 O at 1.63 to 1.68 Å. Those two atoms are 3.17 Å apart.", "relaxation_energy_eV": {"HSE06": 1.45, "DD-r²SCAN": 1.46, "HISS": 1.53, "r²SCAN": 1.22}, "phonon_energy_meV": {"HSE06": 34, "DD-r²SCAN": 34, "HISS": 35, "r²SCAN": 34}, "Huang_Rhys_factor": {"HSE06": 37.0, "DD-r²SCAN": 38.0, "HISS": 39.0, "r²SCAN": 31.0}}], "electron_capture": {"reaction": "Ga_Hf–Si_Hf(0) + e⁻ → Ga_Hf–Si_Hf(-1)", "centre": "neutral", "energy_released_eV": {"HSE06": 4.8, "DD-r²SCAN": 5.1, "HISS": 5.13, "r²SCAN": 4.32}, "Marcus's_barrier_eV": {"HSE06": 2.31, "DD-r²SCAN": "over 2.5", "HISS": 2.3, "r²SCAN": "over 2.5"}, "emitted_light_eV": {"HSE06": 3.35, "DD-r²SCAN": 3.64, "HISS": 3.6, "r²SCAN": 3.11}, "its_width_at_0_K_eV": {"HSE06": 0.6, "DD-r²SCAN": 0.59, "HISS": 0.6, "r²SCAN": 0.58}, "absorbed_light_that_frees_the_carrier_eV": {"DD-r²SCAN": 6.33}, "doubts_on_the_cross_section": "In HSE06 the capture releases over three times its relaxation energy, where one vibration gives far too little, and other routes usually take over.", "direct_multiphonon_cross_section_at_300_K_cm²": {"HSE06": "under 1e-24", "DD-r²SCAN": "under 1e-24", "HISS": "under 1e-24", "r²SCAN": "under 1e-24"}, "in_HSE06": {"coupling_eV_per_u½Å": 0.012, "coupling_taken_at": "Ga_Hf–Si_Hf(0)", "Sommerfeld_factor_at_300_K": 1.0}}, "hole_capture": {"reaction": "Ga_Hf–Si_Hf(-1) + h⁺ → Ga_Hf–Si_Hf(0)", "centre": "attractive", "energy_released_eV": {"HSE06": 0.82, "DD-r²SCAN": 1.23, "HISS": 1.36, "r²SCAN": 0.14}, "barrier_rests_on_an_extended_curve_in": "HSE06 and r²SCAN", "barrier_on_the_curves_eV": {"HSE06": 0.03, "DD-r²SCAN": 0.0, "HISS": 0.0}, "Marcus's_barrier_eV": {"HSE06": 0.05, "DD-r²SCAN": 0.0, "HISS": 0.0, "r²SCAN": 0.19}, "absorbed_light_that_frees_the_carrier_eV": {"HSE06": 2.27, "DD-r²SCAN": 2.69, "HISS": 2.9, "r²SCAN": 1.36}, "doubts_on_the_cross_section": "An attractive centre often captures much faster through its hydrogen-like states. A value over 1.7e-14 cm² passes what s-wave scattering allows at 300 K, so it only shows that the capture is very fast.", "direct_multiphonon_cross_section_at_300_K_cm²": {"HSE06": 9.7e-15, "DD-r²SCAN": 3.4e-14, "HISS": 3e-14, "r²SCAN": 5.9e-17}, "its_range_among_the_hybrids_in_decades": 0.5, "in_HSE06": {"coupling_eV_per_u½Å": 0.011, "coupling_taken_at": "Ga_Hf–Si_Hf(0)", "Sommerfeld_factor_at_300_K": 9.0, "coefficient_at_300_K_cm³_per_s": 7.2e-08, "cross_section_cm²": {"150 K": 1.7e-14, "450 K": 6.9e-15}, "its_activation_energy_near_300_K_eV": -0.02}}, "agreement_between_methods": {"the_level_lies": {"in the gap's lower half": "HSE06, DD-r²SCAN, HISS and r²SCAN"}, "the_lower_barrier_on_the_curves_is": {"the hole's": "HSE06, DD-r²SCAN, HISS and r²SCAN"}, "the_electron's_capture_is": {"inverted": "HSE06, DD-r²SCAN, HISS and r²SCAN"}, "the_hole's_capture_is": {"not inverted": "HSE06, HISS and r²SCAN", "inverted": "DD-r²SCAN"}, "range_of_λ_among_the_hybrids_as_percent_of_its_mean": 11}, "atoms_in_HSE06": {"orbital_that_takes_the_carrier": "By Löwdin's projections at x = 0.5 and one k-point, which can make like atoms differ, it has 61% on O10 (mostly p) and 18% on O11 (mostly p), and 5% on the half of the atoms that is furthest from the defect.", "bonds_and_near_distances_that_change_most_Å_from_0_to_-1": ["O10–O11 2.25 → 2.50", "Zr2–O10 2.296 → 2.134", "Zr3–O11 2.093 → 1.991", "Hf1–O12 2.268 → 2.369", "Zr1–O10 2.151 → 2.060", "Zr2–O13 2.108 → 2.188", "O14–Zr1 2.129 → 2.201"], "columns": "atom | place at x = 0, in Å from the defect's middle | move to x = 1, in Å | moments at x = 0 and 1, in μB | Bader charges likewise", "nearest_atoms": ["Ga1 | 1.19 -1.01 0.20 | -0.01 0.00 0.00 | 0.00 0.00 | 2.06 2.05", "Si1 | -1.19 1.01 -0.20 | -0.02 0.02 0.03 | 0.00 0.00 | 3.28 3.28", "O1 | -2.46 0.14 -0.74 | -0.01 0.00 0.02 | 0.00 0.00 | -1.56 -1.57", "O3 | -1.13 0.79 1.44 | 0.01 -0.04 0.02 | 0.02 0.00 | -1.55 -1.55", "O4 | -0.91 2.44 -1.03 | -0.02 0.00 -0.01 | 0.00 0.00 | -1.55 -1.55", "O6 | 1.94 -2.30 -1.17 | 0.00 0.00 0.00 | 0.00 0.00 | -1.38 -1.38", "O7 | -0.32 -1.96 1.17 | 0.00 -0.01 -0.01 | 0.00 0.00 | -1.37 -1.37", "O8 | 2.27 -2.34 1.34 | 0.00 0.00 -0.01 | 0.00 0.00 | -1.37 -1.37", "O9 | 2.73 0.04 -0.70 | -0.01 0.00 0.00 | 0.00 0.00 | -1.36 -1.36", "O10 | -3.13 2.86 1.34 | -0.03 -0.11 -0.01 | 0.70 0.00 | -0.89 -1.33", "Zr1 | -1.89 4.08 2.60 | -0.12 -0.09 -0.10 | 0.00 0.00 | 2.74 2.73", "Hf1 | -4.39 4.07 -0.02 | 0.06 -0.03 0.08 | 0.00 0.00 | 2.77 2.78", "Zr2 | -4.67 1.69 2.59 | 0.06 0.04 -0.07 | 0.00 0.00 | 2.74 2.73", "O11 | -3.75 4.97 1.85 | 0.00 0.17 -0.04 | 0.20 0.00 | -1.27 -1.37", "O12 | -6.00 3.04 -1.24 | -0.01 -0.03 -0.01 | 0.00 0.00 | -1.38 -1.38", "Zr3 | -4.63 6.71 2.60 | 0.01 0.03 0.00 | 0.02 0.00 | 2.74 2.73", "O13 | -5.23 0.64 4.33 | 0.02 0.01 0.00 | 0.00 0.00 | -1.38 -1.38", "O14 | -2.56 5.08 4.37 | -0.01 -0.01 -0.03 | 0.00 0.00 | -1.38 -1.38"]}, "curves_in_HSE06": {"columns": "x | Q in u½Å | the cell's energy in eV above its own minimum, of Ga_Hf–Si_Hf(0) | of Ga_Hf–Si_Hf(-1). Brackets mark a point that the curve leaves out, as one charge's electrons are changing their state there or before it, and a dash one that wasn't obtained.", "points": ["-1.63 | -4.83 | 2.603 | 7.469", "-1.20 | -3.56 | 1.403 | 5.357", "-0.79 | -2.34 | 0.603 | 3.608", "-0.39 | -1.15 | 0.144 | 2.206", "0.00 | 0.00 | 0.000 | 1.165", "0.25 | 0.74 | 0.058 | 0.663", "0.50 | 1.48 | 0.229 | 0.299", "0.75 | 2.22 | 0.501 | 0.076", "1.00 | 2.96 | (0.800) | 0.000", "1.34 | 3.97 | (0.938) | 0.146", "1.69 | 5.00 | – | 0.609", "2.03 | 6.02 | – | 1.410", "2.39 | 7.08 | – | 2.611"]}, "host_crystal": {"primitive_cell_Å": ["0.0000 5.0511 0.0000", "-0.0077 0.0000 5.0781", "5.2654 0.0000 -0.0080"], "supercell_matrix": [[-2, 1, -1], [1, -2, -1], [-1, -2, 1]], "nearest_image_Å": 12.5, "means_over_directions_in_r²SCAN": {"optical_permittivity": 4.88, "static_permittivity": 23.6, "mean_longitudinal_optical_phonon_meV": 83}, "masses_of_one_band_and_valley_in_HSE06": {"electron": {"density_of_states": 1.8, "harmonic_mean": 1.8}, "hole": {"density_of_states": 2.5, "harmonic_mean": 1.7}}}, "notes_on_the_results": {"notes_with_values_in_HSE06_unless_they_name_another_method": ["This Ga_Hf–Si_Hf(0) lies 0.33 eV above the lowest that was found at that charge, and so is metastable. The level between the two charges' lowest states is at 1.15 eV from the valence band's edge.", "The search for starts, in HSE06 or r²SCAN, met a state well under its own lowest Ga_Hf–Si_Hf(0), at this charge or another, in which the host had rearranged further or another defect had formed. That state wasn't taken as a start."]}, "run_times": ["HSE06 relaxation and search for lower electronic states in our DFT code, 4 runs (144 atoms): 30 to 56 s each on one H100.", "HSE06 in our DFT code: both charges' relaxations, the points of both curves, and the searches for lower electronic states (144 atoms): 244 s on one H100.", "HSE06 relaxation of the perfect supercell, and band edges in the primitive cell, in our DFT code (144 atoms): 24 s on one H200.", "HSE06 electron–phonon couplings with the band edges in our DFT code (144 atoms): 106 s on one H100.", "DD-r²SCAN in our DFT code: both charges' relaxations, the points of both curves, and the searches for lower electronic states (144 atoms): 299 s on one H100.", "DD-r²SCAN relaxation of the perfect supercell, and band edges in the primitive cell, in our DFT code (144 atoms): 24 s on one H200.", "HISS in our DFT code: both charges' relaxations, the points of both curves, and the searches for lower electronic states (144 atoms): 322 s on one H100.", "HISS relaxation of the perfect supercell, and band edges in the primitive cell, in our DFT code (144 atoms): 34 s on one H200.", "r²SCAN in our DFT code: both charges' relaxations, the points of both curves, and the searches for lower electronic states (144 atoms): 999 s on 32 vCPUs (AMD EPYC 9755).", "r²SCAN relaxation of the perfect supercell, and band edges in the primitive cell, in our DFT code (144 atoms): 17 s on 32 vCPUs (AMD EPYC)."]}